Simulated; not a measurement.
{"formula": "Sr4CaS5", "space_group": "I4/mmm", "property": "refractive index and optical absorption", "method": {"name": "r²SCAN+rVV10 by independent particles, moved to HSE06's gap, without excitons, local fields, phonons or spin–orbit coupling", "program": "dft", "known_error": "In our tests on 54 crystals with direct gaps over 1.2 eV, it missed the refractive index measured below the gap by 3% on average, while Abbe numbers were about a quarter too high, and absorption near the edge was often only half the measured."}, "notes": ["The onsets share the error of HSE06's gap. In our tests on 150 semiconductors to which it gave 1 to 4 eV, HSE06 missed the measured gap by 0.3 eV on average, and was up to about 1 eV too narrow in ionic ones.", "Coordinates of k are in the reciprocal axes of the conventional cell.", "The remaining notes are on the crystal's structure and ground state.", "The gap in r²SCAN+rVV10 is typically 20 to 30% too narrow, by our tests."], "values": {"refractive_index_at_long_wavelengths": 2.09, "electronic_permittivity": 4.36, "refractive_index_at_589_nm": 2.17, "birefringence_at_long_wavelengths": 0.002, "birefringence_at_589_nm": 0.002, "abbe_number": 19, "onset_of_direct_absorption_at_1_per_μm_eV": 3.92, "onset_above_band_gap_eV": 0.51, "onset_of_direct_absorption_at_10_per_μm_eV": 4.1, "direct_absorption_at_589_nm_per_μm": 0, "efficiency_of_an_ideal_solar_cell_0.5_μm_thick_by_direct_absorption_percent": 0.1}, "structure": {"cell": {"a": 4.214, "c": 29.733}, "sites": [["Sr", "4e", 0, 0, 0.199], ["Sr", "4e", 0, 0, 0.4017], ["Ca", "2a", 0, 0, 0], ["S", "2b", 0, 0, 0.5], ["S", "4e", 0, 0, 0.0969], ["S", "4e", 0, 0, 0.3004]], "relaxed_in": "r²SCAN+rVV10", "starting_structure": "a calculated one from the Alexandria database"}, "ground_state": {"method": "r²SCAN+rVV10", "program": "dft", "energy_above_hull_meV_per_atom": 15, "magnetic_order": "none"}, "notes_on_the_results": {"notes": ["Every transition is moved up by 0.60 eV, which makes the least direct gap 3.47 eV, as in HSE06. The band gap in HSE06 is 3.41 eV, and without phonons nothing is absorbed between the two.", "The transition across r²SCAN+rVV10's least direct gap, at a point near k = (0, 0, 0.67), is weak: its Kane energy 2|p|²/m is 0.02 eV, as a mean over polarisations (0.03 across c and 0.00 along c). That is summed over the 2 transitions within about 0.03 eV of the lowest. The first transition at that point whose mean Kane energy is 1 eV or more lies 0.44 eV higher.", "Direct absorption that is under 1 per μm, but can still matter in a thick piece, begins at the least direct gap of 3.47 eV.", "The polarisations' onsets lie close together: their spread, from where one reaches 1 per μm to where all do, is 0.01 eV.", "Up to 10 eV, the mean ε₂, smoothed, has peaks of 6.4 at 7.3 eV and 6.4 at 8.2 eV."]}, "run_times": {"this_property": ["HSE06 single point with band energies (10 atoms, 49 k-points, bands at 4 k-points): 18 s on 16 vCPUs (AMD EPYC).", "r²SCAN+rVV10 single point with independent-particle optics, 2 runs (10 atoms, 81 k-points): 27 s (1 k-point for the optics, 47 empty bands) and 2.1 min (73 empty bands) on 4 vCPUs (AMD EPYC).", "Together these used 15 vCPU-minutes."]}}